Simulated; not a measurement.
{"series": "Ions by the loss of OEt from Hf(OEt)ₙ, in the gas", "what_changes": "the number of OEt ligands, n", "about": "These values are gathered from the members' own records, and the series may have further members that aren't given here. A pair of members is compared in the methods that have both. The methods disagree on it if two put it in opposite orders, each by more than any stated margin, and it's otherwise too close to tell if one is within that margin. Signs are counted likewise. A percentage is null where the mean size is within the margin. Agreement between methods doesn't show that they're right.", "quantities": [{"quantity": "the threshold at 0 K of dissociative attachment, with the electron on what is lost, in eV", "methods_and_checks": ["A threshold is the least energy that an electron has to bring for the parts at rest, with no barrier or resonance calculated, and a negative one means that the step gives out energy. Single points in PySCF, in a triple-zeta basis with diffuse functions (quadruple zeta for CCSD(T)), on ωB97X-D3(BJ) structures, with a shared spin–orbit shift and, unless the value is vertical, zero-point energy. A member may never have been made. Each ion has the lowest form that any start reached. Other isomers weren't searched for, and may lie lower. Thresholds of attachment aren't checked against measurements."], "members": [{"member": "e⁻ + Hf(OEt) → Hf + OEt⁻", "note": "One determinant may give only part of the spin–orbit lowering of the free Hf, so thresholds that produce it may be too high.", "ωB97M-V": 3.58, "PBE0-D3(BJ)": 3.6, "r²SCAN-D4": 3.61, "B2GP-PLYP-D3(BJ)": 3.7, "CCSD(T)": 3.68}, {"member": "e⁻ + Hf(OEt)2 → Hf(OEt) + OEt⁻", "ωB97M-V": 3.56, "PBE0-D3(BJ)": 3.51, "r²SCAN-D4": 3.35, "B2GP-PLYP-D3(BJ)": 3.69, "CCSD(T)": 3.63}, {"member": "e⁻ + Hf(OEt)3 → Hf(OEt)2 + OEt⁻", "ωB97M-V": 3.17, "PBE0-D3(BJ)": 3.36, "r²SCAN-D4": 3.64, "B2GP-PLYP-D3(BJ)": 3.29}, {"member": "e⁻ + Hf(OEt)4 → Hf(OEt)3 + OEt⁻", "ωB97M-V": 3.52, "PBE0-D3(BJ)": 3.4, "r²SCAN-D4": 3.33, "B2GP-PLYP-D3(BJ)": 3.55}], "agreement": {"margin": 0.05, "all methods": {"on_each_member's_sign": {"agree": 4, "disagree": 0}, "on_each_pair's_order": {"agree": 1, "disagree": 2, "too_close_to_tell": 3}}, "PBE0-D3(BJ) against ωB97M-V": {"on_each_member's_sign": {"agree": 4, "disagree": 0}, "on_each_pair's_order": {"agree": 3, "disagree": 0, "too_close_to_tell": 3}, "mean_difference": 0.01, "mean_absolute_difference_as_percent_of_the_mean_size": 2.7, "mean_absolute_difference_in_changes_between_members_as_percent_of_their_mean_size": 78.7}, "r²SCAN-D4 against ωB97M-V": {"on_each_member's_sign": {"agree": 4, "disagree": 0}, "on_each_pair's_order": {"agree": 1, "disagree": 2, "too_close_to_tell": 3}, "mean_difference": 0.025, "mean_absolute_difference_as_percent_of_the_mean_size": 6.5, "mean_absolute_difference_in_changes_between_members_as_percent_of_their_mean_size": 178.0}, "B2GP-PLYP-D3(BJ) against ωB97M-V": {"on_each_member's_sign": {"agree": 4, "disagree": 0}, "on_each_pair's_order": {"agree": 4, "disagree": 0, "too_close_to_tell": 2}, "mean_difference": 0.1, "mean_absolute_difference_as_percent_of_the_mean_size": 2.9, "mean_absolute_difference_in_changes_between_members_as_percent_of_their_mean_size": 23.6}, "CCSD(T) against ωB97M-V": {"on_each_member's_sign": {"agree": 2, "disagree": 0}, "on_each_pair's_order": {"agree": 0, "disagree": 0, "too_close_to_tell": 1}, "mean_difference": 0.085, "mean_absolute_difference_as_percent_of_the_mean_size": 2.4, "mean_absolute_difference_in_changes_between_members_as_percent_of_their_mean_size": null}}}, {"quantity": "the threshold at 0 K of dissociative ionisation, in eV", "methods_and_checks": ["A threshold is the least energy that an electron has to bring for the parts at rest, with no barrier or resonance calculated, and a negative one means that the step gives out energy. Single points in PySCF, in a triple-zeta basis with diffuse functions (quadruple zeta for CCSD(T)), on ωB97X-D3(BJ) structures, with a shared spin–orbit shift and, unless the value is vertical, zero-point energy. A member may never have been made. Each ion has the lowest form that any start reached. Other isomers weren't searched for, and may lie lower. The check that follows covers only the members that are marked as within it. On 16 measured thresholds of dissociative ionisation (of halomethanes, three hydrides and three carbonyls), ωB97M-V is off by a mean of 0.25 eV (2.1%), which passes the limit of 3% that was set beforehand, as do its trends."], "members": [{"member": "e⁻ + Hf(OEt) → Hf⁺ + OEt + 2 e⁻", "note": "In ωB97M-V, Hf⁺ is a mixture of spins (⟨S²⟩ is 0.91, against 0.75 for a pure doublet), and no energy is corrected for that. One determinant may give only part of the spin–orbit lowering of the free Hf⁺, so thresholds that produce it may be too high. Its own record has more doubts.", "ωB97M-V": 11.59, "PBE0-D3(BJ)": 11.64, "r²SCAN-D4": 11.65, "B2GP-PLYP-D3(BJ)": 11.8, "CCSD(T)": 11.77}, {"member": "e⁻ + Hf(OEt)2 → Hf(OEt)⁺ + OEt + 2 e⁻", "note": "In the reference determinant of CCSD(T), Hf(OEt)⁺ is a mixture of spins (⟨S²⟩ is 0.42, against 0.00 for a pure singlet), which makes CCSD(T) less sure. OEt keeps 1 imaginary mode, of up to 64i cm⁻¹, which pushing the atoms that way didn't remove.", "ωB97M-V": 11.12, "PBE0-D3(BJ)": 11.0, "r²SCAN-D4": 10.85, "B2GP-PLYP-D3(BJ)": 11.22, "CCSD(T)": 11.33}, {"member": "e⁻ + Hf(OEt)3 → Hf(OEt)2⁺ + OEt + 2 e⁻", "note": "OEt keeps 1 imaginary mode, of up to 64i cm⁻¹, which pushing the atoms that way didn't remove.", "ωB97M-V": 10.93, "PBE0-D3(BJ)": 10.73, "r²SCAN-D4": 10.81, "B2GP-PLYP-D3(BJ)": 10.93}, {"member": "e⁻ + Hf(OEt)4 → Hf(OEt)3⁺ + OEt + 2 e⁻", "note": "OEt keeps 1 imaginary mode, of up to 64i cm⁻¹, which pushing the atoms that way didn't remove.", "ωB97M-V": 10.87, "PBE0-D3(BJ)": 10.66, "r²SCAN-D4": 10.66, "B2GP-PLYP-D3(BJ)": 10.91}], "agreement": {"margin": 0.05, "all methods": {"on_each_member's_sign": {"agree": 4, "disagree": 0}, "on_each_pair's_order": {"agree": 4, "disagree": 0, "too_close_to_tell": 2}}, "PBE0-D3(BJ) against ωB97M-V": {"on_each_member's_sign": {"agree": 4, "disagree": 0}, "on_each_pair's_order": {"agree": 6, "disagree": 0}, "mean_difference": -0.12, "mean_absolute_difference_as_percent_of_the_mean_size": 1.3, "mean_absolute_difference_in_changes_between_members_as_percent_of_their_mean_size": 36.6}, "r²SCAN-D4 against ωB97M-V": {"on_each_member's_sign": {"agree": 4, "disagree": 0}, "on_each_pair's_order": {"agree": 5, "disagree": 0, "too_close_to_tell": 1}, "mean_difference": -0.135, "mean_absolute_difference_as_percent_of_the_mean_size": 1.5, "mean_absolute_difference_in_changes_between_members_as_percent_of_their_mean_size": 46.0}, "B2GP-PLYP-D3(BJ) against ωB97M-V": {"on_each_member's_sign": {"agree": 4, "disagree": 0}, "on_each_pair's_order": {"agree": 5, "disagree": 0, "too_close_to_tell": 1}, "mean_difference": 0.0875, "mean_absolute_difference_as_percent_of_the_mean_size": 0.8, "mean_absolute_difference_in_changes_between_members_as_percent_of_their_mean_size": 29.4}, "CCSD(T) against ωB97M-V": {"on_each_member's_sign": {"agree": 2, "disagree": 0}, "on_each_pair's_order": {"agree": 1, "disagree": 0}, "mean_difference": 0.195, "mean_absolute_difference_as_percent_of_the_mean_size": 1.7, "mean_absolute_difference_in_changes_between_members_as_percent_of_their_mean_size": 6.4}}}, {"quantity": "the threshold at 0 K of dissociative attachment, with the electron on what remains, in eV", "methods_and_checks": ["A threshold is the least energy that an electron has to bring for the parts at rest, with no barrier or resonance calculated, and a negative one means that the step gives out energy. Single points in PySCF, in a triple-zeta basis with diffuse functions (quadruple zeta for CCSD(T)), on ωB97X-D3(BJ) structures, with a shared spin–orbit shift and, unless the value is vertical, zero-point energy. A member may never have been made. Each ion has the lowest form that any start reached. Other isomers weren't searched for, and may lie lower. Thresholds of attachment aren't checked against measurements."], "members": [{"member": "e⁻ + Hf(OEt)3 → Hf(OEt)2⁻ + OEt", "note": "OEt keeps 1 imaginary mode, of up to 64i cm⁻¹, which pushing the atoms that way didn't remove.", "ωB97M-V": 4.62, "PBE0-D3(BJ)": 4.6, "r²SCAN-D4": 4.7, "B2GP-PLYP-D3(BJ)": 4.81}, {"member": "e⁻ + Hf(OEt)4 → Hf(OEt)3⁻ + OEt", "note": "OEt keeps 1 imaginary mode, of up to 64i cm⁻¹, which pushing the atoms that way didn't remove.", "ωB97M-V": 4.75, "PBE0-D3(BJ)": 4.59, "r²SCAN-D4": 4.6, "B2GP-PLYP-D3(BJ)": 4.81}], "agreement": {"margin": 0.05, "all methods": {"on_each_member's_sign": {"agree": 2, "disagree": 0}, "on_each_pair's_order": {"agree": 0, "disagree": 1}}, "PBE0-D3(BJ) against ωB97M-V": {"on_each_member's_sign": {"agree": 2, "disagree": 0}, "on_each_pair's_order": {"agree": 0, "disagree": 0, "too_close_to_tell": 1}, "mean_difference": -0.09, "mean_absolute_difference_as_percent_of_the_mean_size": 1.9, "mean_absolute_difference_in_changes_between_members_as_percent_of_their_mean_size": 107.7}, "r²SCAN-D4 against ωB97M-V": {"on_each_member's_sign": {"agree": 2, "disagree": 0}, "on_each_pair's_order": {"agree": 0, "disagree": 1}, "mean_difference": -0.035, "mean_absolute_difference_as_percent_of_the_mean_size": 2.5, "mean_absolute_difference_in_changes_between_members_as_percent_of_their_mean_size": 176.9}, "B2GP-PLYP-D3(BJ) against ωB97M-V": {"on_each_member's_sign": {"agree": 2, "disagree": 0}, "on_each_pair's_order": {"agree": 0, "disagree": 0, "too_close_to_tell": 1}, "mean_difference": 0.125, "mean_absolute_difference_as_percent_of_the_mean_size": 2.7, "mean_absolute_difference_in_changes_between_members_as_percent_of_their_mean_size": 100.0}}}]}